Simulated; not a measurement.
{"material": "amorphous SiO₂/largely crystalline HfO₂ with an oxide layer of U, at 10.9×10¹⁴ cations/cm²", "family": "thinner and thicker dipole layers between amorphous silica and largely crystalline hafnia", "design": {"dopant": "U", "codopant": null, "share": 50, "cations": 12}, "added_cations_1e14_per_cm2": {"U": 10.88}, "method": "Learned potentials made this structure. NEP89 quenched the two films, and PET-MAD relaxed them, and then, with every mass set to 25 u, melted the middle of the stack at 5000 K, held it at 3200 K for 4.5 ps, cooled it to 1400 K in 9 ps and then to 100 K, and relaxed it. r²SCAN at 500 eV (PAW, Γ point, dipole correction) then relaxed it for up to 12 steps, towards 0.12 eV/Å. Atoms tagged 0 stayed where the potentials put them, and those tagged 2 moved as one body. The undoped stacks' and crystalline oxides' values were calculated beforehand in the DFT code, with the same PAW files. A threshold shift is the vacuum step of a blank, which is the same stack with a layer of HfO₂, less this stack's. The blank's layer has as many cations as this one. What HSE06 adds to the blank is taken from a blank with eight. No cell was tested for whether bonds still join the silica to the hafnia.", "check_against_measurements": "At this dose the method failed its check. With La, Al and Y, mean shifts from the blank were 0.37 V off, where predicting no shift gives 0.29, though the three came out in the measured order. From the stack with no layer, which wasn't the check's zero, they were 0.20 V off. The measured values were interpolated or scaled from other doses, and the other elements and quantities are unchecked at this one. No measured shift was compared for U.", "limits": "There is no silicon channel, gate metal or fixed charge, and the layer was put at the interface by hand. The potentials have no explicit long-range electrostatics. PET-MAD's energies favour large dipoles more than r²SCAN's do, so it probably exaggerates differences between layers. The slab's free faces can set its gap. The melt's height is fixed by an assumed volume for each oxide, which the added thickness mostly repeats.", "note": "This is one small glass. Its step scatters from glass to glass by 0.6 to 1.2 V, depending on the layer, so only the mean of many is a prediction. A state's shares are as the DFT code divides it among the atoms, and another division would give other shares.", "zero_of_the_shifts": "The blank only adds HfO₂ to HfO₂, which should shift nothing, yet its vacuum step lies 0.41 ± 0.05 V from that of the stack with no layer, for an unknown cause. So the zero of these shifts is unsure by about that much, and those from the blank were mostly more negative than the measured ones. This layer's mean shift is negative from the blank and positive from the stack with no layer, so the calculation doesn't show which way it moves a threshold.", "threshold_shift_of_all_cells_V": {"mean": -0.301, "standard_error": 0.068, "cells": 117, "mean_from_the_stack_with_no_layer": 0.096}, "r2SCAN": {"vacuum_step_hafnia_less_silica_eV": -1.055, "slab_gap_eV": 1.494, "highest_filled_state_shares": {"Si": 0.0, "O": 0.7, "Hf": 0.0, "U": 0.3}, "lowest_empty_state_shares": {"Si": 0.0, "O": 0.1, "Hf": 0.0, "U": 0.89}, "threshold_shift_V": -0.468, "largest_force_left_eV_per_angstrom": 0.805, "dopants": {"U": {"effective_coordination_number": 3.71, "oxygen_bond_angstrom": 1.948, "share_of_its_oxygens_on_Si": 0.0, "share_of_its_oxygens_on_Hf": 0.59}}, "Si_O_Si_bridges": 48, "oxygens_on_one_Si": 0, "O_O_bonds": 0}, "structure_from_the_learned_potentials": {"cell_angstrom": [10.5, 10.5, 33.0], "elements": "Si O O O O O O O O O Si Si O Si O O O O O Si O O Si Si Si O O Si O O O O O Si Si Si Si O O O Si O Si O O Si O Si O O O O O O O Si Si O O Si O Si Si O O Si O O O O O Si Hf Hf O Hf Hf O O O Hf O Hf O O O O O O O O O O O Hf Hf O O O O O O O O O O O Hf O O O Hf O Hf Hf O Hf O O Hf O Hf Hf O O Hf O O Hf O O Hf Hf O Hf O O O Hf O Hf O O Hf O U O U O O O O O O O U O O O O O O O O O U O U O O U O O O U O O U O U U U O O O O O O U O O O", "tags": "010010000000111110100001100110100011110101010110101010110010011000011110111212122212222222211122112221121221121212111212122211122111212111121221111111111111111111111111111111111111111111111111", "positions_angstrom": [[1.001, 0.464, 6.405], [0.783, 9.261, 10.133], [0.733, 9.462, 5.779], [10.414, 1.648, 6.064], [2.739, 8.905, 11.957], [9.079, 9.995, 8.743], [3.467, 5.588, 7.618], [7.79, 6.24, 5.417], [2.524, 7.428, 5.792], [0.857, 7.606, 7.73], [3.625, 1.691, 6.869], [9.263, 5.832, 6.0], [6.135, 9.322, 16.394], [4.195, 9.531, 11.748], [1.528, 2.914, 22.196], [7.6, 4.054, 12.329], [7.331, 6.636, 11.774], [1.061, 4.887, 7.967], [0.584, 10.492, 12.372], [0.24, 6.236, 8.36], [2.949, 3.075, 7.356], [9.174, 3.035, 8.097], [0.988, 7.881, 6.128], [8.158, 5.289, 11.459], [2.327, 3.728, 11.37], [4.939, 6.402, 5.469], [7.831, 2.153, 6.039], [0.084, 1.434, 11.772], [0.329, 6.38, 9.945], [4.55, 7.909, 7.549], [4.868, 1.845, 10.288], [6.599, 3.22, 8.097], [0.977, 0.293, 8.011], [2.572, 4.368, 8.23], [7.683, 2.507, 11.891], [0.05, 10.408, 9.259], [0.52, 6.186, 11.542], [7.454, 9.0, 10.589], [10.41, 6.859, 5.408], [5.387, 8.495, 12.143], [3.802, 6.824, 6.584], [7.768, 2.319, 10.291], [9.294, 2.764, 6.473], [8.072, 4.814, 9.877], [5.089, 1.95, 6.201], [6.452, 7.822, 11.13], [2.699, 3.954, 9.8], [7.906, 3.385, 9.074], [7.646, 0.718, 17.536], [3.947, 0.714, 8.102], [1.17, 2.646, 11.752], [9.305, 6.053, 7.624], [10.326, 1.198, 10.199], [6.349, 5.993, 7.579], [1.787, 5.191, 11.889], [4.745, 1.913, 11.91], [7.565, 9.588, 9.073], [6.233, 4.165, 5.642], [0.584, 7.663, 12.213], [6.339, 5.727, 5.972], [6.504, 0.295, 8.847], [4.968, 0.549, 9.318], [1.16, 9.103, 11.71], [2.498, 0.951, 5.957], [7.126, 8.416, 8.054], [6.422, 2.822, 6.51], [9.533, 4.225, 5.748], [9.666, 5.459, 12.003], [5.672, 7.16, 9.864], [3.68, 3.166, 12.156], [4.444, 9.778, 10.158], [5.906, 7.376, 8.284], [1.802, 1.839, 23.842], [8.795, 8.35, 23.504], [9.742, 0.731, 19.682], [8.886, 7.033, 27.164], [5.567, 8.472, 23.489], [1.882, 8.288, 25.579], [3.028, 8.883, 21.149], [1.885, 0.313, 25.774], [3.635, 9.7, 26.063], [5.384, 8.288, 25.581], [9.381, 10.289, 18.02], [0.138, 5.884, 27.587], [3.635, 3.077, 27.534], [8.885, 5.561, 25.778], [0.135, 8.323, 27.536], [5.383, 3.037, 25.578], [7.131, 3.076, 27.534], [7.134, 8.326, 27.539], [3.636, 0.637, 27.588], [3.693, 2.182, 15.097], [7.619, 9.503, 19.429], [5.727, 9.844, 21.987], [3.635, 4.448, 26.063], [0.135, 9.698, 26.066], [2.037, 6.474, 19.546], [4.923, 10.28, 19.619], [0.136, 3.075, 27.532], [7.134, 0.636, 27.592], [1.885, 3.038, 25.578], [3.64, 9.253, 23.72], [10.495, 4.306, 23.764], [3.636, 5.886, 27.59], [9.779, 6.67, 23.001], [8.884, 8.288, 25.581], [5.387, 0.312, 25.774], [8.324, 7.538, 19.553], [5.036, 6.723, 22.703], [5.384, 5.562, 25.775], [1.735, 0.29, 22.406], [7.134, 9.698, 26.068], [0.547, 8.42, 21.196], [1.886, 7.033, 27.161], [6.991, 5.672, 22.505], [5.072, 4.522, 14.249], [1.731, 8.546, 22.804], [8.884, 0.312, 25.779], [9.521, 1.899, 21.748], [5.386, 1.783, 27.162], [9.829, 6.166, 20.257], [8.885, 1.784, 27.163], [5.384, 7.033, 27.164], [7.133, 5.887, 27.588], [8.61, 4.409, 21.957], [7.266, 2.727, 17.815], [7.202, 7.044, 23.926], [0.136, 0.636, 27.588], [1.886, 1.785, 27.161], [10.413, 1.61, 24.126], [7.2, 9.565, 24.047], [3.869, 0.179, 21.773], [7.133, 4.449, 26.063], [4.156, 8.157, 18.06], [0.136, 4.449, 26.062], [3.77, 4.222, 23.831], [5.041, 1.884, 21.298], [0.124, 9.18, 23.933], [8.911, 2.861, 23.498], [1.888, 5.563, 25.771], [3.717, 5.365, 22.182], [3.631, 8.327, 27.533], [8.884, 3.038, 25.579], [5.41, 2.826, 23.316], [7.223, 2.879, 15.875], [7.614, 0.565, 21.122], [9.126, 1.892, 12.466], [0.744, 3.972, 17.904], [4.756, 6.066, 16.478], [3.465, 4.266, 18.093], [6.044, 4.165, 18.731], [1.41, 10.013, 19.007], [8.415, 0.493, 14.844], [7.121, 4.142, 24.001], [6.863, 7.028, 18.378], [5.616, 9.87, 17.989], [2.005, 6.419, 22.521], [5.578, 4.306, 21.925], [3.341, 10.477, 16.797], [3.866, 1.449, 23.506], [0.015, 0.577, 16.608], [0.13, 5.596, 17.548], [2.681, 6.047, 14.846], [3.26, 4.003, 20.677], [4.714, 6.189, 20.179], [3.511, 4.252, 15.092], [8.649, 9.733, 21.929], [1.654, 8.249, 19.394], [4.418, 8.364, 14.577], [7.236, 1.955, 19.936], [4.308, 2.894, 19.499], [9.234, 3.036, 17.696], [9.839, 8.392, 18.455], [2.776, 1.354, 20.267], [0.019, 5.256, 21.851], [0.855, 1.704, 14.456], [1.481, 2.287, 18.186], [0.786, 1.664, 20.747], [5.184, 1.839, 18.076], [3.133, 8.063, 15.754], [4.918, 6.1, 18.343], [2.033, 0.952, 15.738], [1.821, 3.72, 15.947], [6.283, 1.936, 12.477], [9.74, 3.762, 15.129], [7.202, 1.768, 22.984], [7.58, 7.212, 21.349], [1.949, 9.588, 14.843], [9.067, 2.11, 15.183], [1.782, 7.792, 16.976], [4.165, 0.499, 12.469], [0.368, 3.691, 20.103]]}, "structure_after_r2SCAN": {"cell_angstrom": [10.5, 10.5, 33.0], "elements": "Si O O O O O O O O O Si Si O Si O O O O O Si O O Si Si Si O O Si O O O O O Si Si Si Si O O O Si O Si O O Si O Si O O O O O O O Si Si O O Si O Si Si O O Si O O O O O Si Hf Hf O Hf Hf O O O Hf O Hf O O O O O O O O O O O Hf Hf O O O O O O O O O O O Hf O O O Hf O Hf Hf O Hf O O Hf O Hf Hf O O Hf O O Hf O O Hf Hf O Hf O O O Hf O Hf O O Hf O U O U O O O O O O O U O O O O O O O O O U O U O O U O O O U O O U O U U U O O O O O O U O O O", "tags": "010010000000111110100001100110100011110101010110101010110010011000011110111212122212222222211122112221121221121212111212122211122111212111121221111111111111111111111111111111111111111111111111", "positions_angstrom": [[1.001, 0.464, 6.405], [0.788, 9.285, 10.146], [0.733, 9.462, 5.779], [10.414, 1.648, 6.064], [2.733, 8.944, 11.975], [9.079, 9.995, 8.743], [3.467, 5.588, 7.618], [7.79, 6.24, 5.417], [2.524, 7.428, 5.792], [0.857, 7.606, 7.73], [3.625, 1.691, 6.869], [9.263, 5.832, 6.0], [6.263, 9.66, 16.781], [4.201, 9.54, 11.76], [1.483, 2.976, 22.584], [7.613, 4.072, 12.342], [7.338, 6.643, 11.773], [1.061, 4.887, 7.967], [0.571, 10.507, 12.4], [0.24, 6.236, 8.36], [2.949, 3.075, 7.356], [9.174, 3.035, 8.097], [0.988, 7.881, 6.128], [8.163, 5.298, 11.455], [2.338, 3.731, 11.376], [4.939, 6.402, 5.469], [7.831, 2.153, 6.039], [0.082, 1.448, 11.788], [0.337, 6.387, 9.945], [4.55, 7.909, 7.549], [4.874, 1.847, 10.281], [6.599, 3.22, 8.097], [0.977, 0.293, 8.011], [2.572, 4.368, 8.23], [7.707, 2.524, 11.911], [0.048, 10.42, 9.264], [0.53, 6.196, 11.541], [7.44, 9.008, 10.592], [10.41, 6.859, 5.408], [5.37, 8.479, 12.162], [3.802, 6.824, 6.584], [7.782, 2.332, 10.307], [9.294, 2.764, 6.473], [8.076, 4.818, 9.875], [5.089, 1.95, 6.201], [6.446, 7.826, 11.138], [2.695, 3.96, 9.803], [7.906, 3.385, 9.074], [8.051, 1.106, 17.69], [3.947, 0.714, 8.102], [1.18, 2.652, 11.774], [9.305, 6.053, 7.624], [10.331, 1.208, 10.211], [6.349, 5.993, 7.579], [1.796, 5.197, 11.904], [4.762, 1.924, 11.902], [7.565, 9.588, 9.073], [6.233, 4.165, 5.642], [0.583, 7.675, 12.208], [6.339, 5.727, 5.972], [6.504, 0.295, 8.847], [4.969, 0.546, 9.319], [1.153, 9.123, 11.721], [2.498, 0.951, 5.957], [7.126, 8.416, 8.054], [6.422, 2.822, 6.51], [9.533, 4.225, 5.748], [9.676, 5.465, 11.996], [5.675, 7.164, 9.865], [3.692, 3.165, 12.14], [4.45, 9.779, 10.169], [5.906, 7.376, 8.284], [1.716, 1.832, 24.202], [8.701, 8.486, 23.783], [9.768, 0.921, 20.045], [8.823, 7.152, 27.471], [5.498, 8.602, 23.794], [1.82, 8.407, 25.887], [2.897, 9.03, 21.33], [1.823, 0.432, 26.082], [3.572, 9.819, 26.371], [5.322, 8.407, 25.889], [9.549, 10.437, 18.364], [0.075, 6.003, 27.895], [3.572, 3.196, 27.842], [8.822, 5.68, 26.085], [0.072, 8.442, 27.844], [5.321, 3.156, 25.886], [7.068, 3.195, 27.841], [7.072, 8.445, 27.846], [3.574, 0.756, 27.895], [3.582, 2.374, 15.243], [7.586, 9.807, 19.659], [5.652, 9.954, 22.275], [3.573, 4.568, 26.37], [0.072, 9.817, 26.373], [1.904, 6.557, 19.732], [4.757, 10.398, 19.928], [0.073, 3.194, 27.84], [7.071, 0.755, 27.9], [1.823, 3.157, 25.886], [3.554, 9.354, 23.943], [10.424, 4.456, 24.065], [3.573, 6.005, 27.898], [9.862, 6.864, 23.334], [8.822, 8.407, 25.889], [5.324, 0.431, 26.081], [8.253, 7.802, 19.954], [5.036, 6.854, 22.983], [5.321, 5.682, 26.082], [1.653, 0.387, 22.67], [7.072, 9.818, 26.375], [0.451, 8.474, 21.406], [1.824, 7.152, 27.469], [6.929, 5.815, 22.848], [4.886, 4.777, 14.164], [1.605, 8.677, 23.04], [8.821, 0.431, 26.086], [9.47, 2.126, 22.046], [5.323, 1.902, 27.469], [9.635, 6.33, 20.517], [8.822, 1.903, 27.47], [5.322, 7.152, 27.471], [7.071, 6.006, 27.895], [8.556, 4.618, 22.285], [7.265, 2.974, 18.116], [7.164, 7.135, 24.292], [0.073, 0.755, 27.896], [1.824, 1.904, 27.469], [10.325, 1.729, 24.424], [7.134, 9.689, 24.334], [3.791, 0.252, 22.028], [7.071, 4.568, 26.37], [4.175, 8.266, 18.286], [0.073, 4.568, 26.37], [3.772, 4.392, 24.148], [5.066, 1.951, 21.603], [0.042, 9.321, 24.211], [8.871, 3.063, 23.817], [1.825, 5.682, 26.079], [3.677, 5.52, 22.496], [3.568, 8.446, 27.841], [8.822, 3.157, 25.887], [5.33, 2.966, 23.655], [7.379, 3.102, 16.171], [7.57, 0.779, 21.449], [9.145, 1.919, 12.497], [0.422, 4.313, 18.203], [4.562, 6.049, 16.755], [3.513, 4.266, 18.68], [6.024, 4.423, 19.022], [1.276, 10.129, 19.103], [8.276, 0.528, 14.793], [7.039, 4.281, 24.302], [6.777, 7.236, 18.818], [5.513, 10.105, 18.308], [1.995, 6.596, 22.777], [5.533, 4.404, 22.188], [3.475, 10.597, 16.993], [3.801, 1.574, 23.771], [0.026, 0.574, 16.756], [-0.113, 5.908, 17.647], [2.665, 6.442, 14.875], [3.173, 4.089, 21.153], [4.585, 6.301, 20.495], [3.443, 4.569, 15.18], [8.625, 9.956, 22.234], [1.554, 8.356, 19.578], [4.508, 8.568, 14.892], [7.236, 2.156, 20.254], [4.391, 3.09, 19.986], [8.982, 3.772, 18.636], [9.799, 8.489, 18.804], [2.733, 1.544, 20.55], [-0.025, 5.486, 22.123], [0.906, 1.807, 14.647], [1.064, 2.586, 18.541], [0.756, 1.933, 21.056], [5.327, 1.96, 18.437], [3.157, 8.234, 15.988], [4.874, 6.243, 18.648], [2.119, 1.112, 15.929], [2.035, 4.236, 16.363], [6.294, 1.963, 12.477], [9.982, 3.368, 16.19], [7.156, 1.919, 23.274], [7.615, 7.491, 21.826], [2.008, 9.813, 15.05], [9.064, 1.947, 15.5], [1.776, 7.96, 17.218], [4.203, 0.507, 12.473], [0.41, 4.039, 20.601]]}, "run_times": ["melt and quench of 2 cells with the learned potential PET-MAD, 64 runs (192 atoms): 3,184 to 7,906 s each on 4 vCPUs (AMD EPYC, Intel Xeon).", "r²SCAN relaxation, 128 runs (192 atoms): 1,016 to 10,690 s each on 16 vCPUs (AMD EPYC, Intel Xeon).", "HSE06 single point, 4 runs (192 atoms): 844 to 1,442 s each on 16 vCPUs (AMD EPYC)."]}